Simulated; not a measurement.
{"formula": "CuAu", "space_group": "P4/mmm", "property": "electric field gradients and quadrupole couplings", "method": {"name": "r²SCAN", "program": "dft", "known_error": "These runs use's own PAW data, which differ from the ground state's."}, "notes": ["The gradients are for atoms at rest. Vzz is the tensor's principal value of largest size. A coupling is the size of eQVzz/h, for the isotope's tabulated quadrupole moment Q (Stone, IAEA, INDC(NDS)-0833, 2021).", "Spin–orbit coupling is left out, which can move the gradients at and beside Au. In our tests it moved some heavy elements' by next to nothing, and Bi's in Bi₂Se₃ by over half."], "caution": "Some of these results are doubtful; see the notes after them.", "structure": {"cell": {"a": 2.864, "c": 3.543}, "sites": [["Cu", "1a", 0, 0, 0], ["Au", "1d", 0.5, 0.5, 0.5]], "relaxed_in": "r²SCAN", "starting_structure": "a measured one from the Crystallography Open Database"}, "values": {"sites": {"Cu": {"Vzz_1e21_V_per_m2": -0.79, "asymmetry": 0.0, "isotope": "63Cu", "quadrupole_coupling_size_MHz": 4.2, "highest_NQR_line_MHz": 2.1}, "Au": {"Vzz_1e21_V_per_m2": 6.28, "asymmetry": 0.0, "Vzz_axis": "along c", "isotope": "197Au", "quadrupole_coupling_size_MHz": 83.0, "highest_NQR_line_MHz": 41.5}}}, "ground_state": {"method": "r²SCAN", "program": "dft", "energy_above_hull_meV_per_atom": 0, "magnetic_order": "none"}, "notes_on_the_results": {"notes": ["By Löwdin's projections in the DFT code, Au's d orbitals hold 9.76 electrons, and dxy + dx²−y² − (dxz + dyz)/2 − dz² is −0.01, with z along the axis of Vzz. These counts move charge from anions to cations, so they compare only between sites with like neighbours, and to about 0.03 electron. A positive imbalance makes Vzz more positive, but uneven p orbitals, which aren't counted, often outweigh it.", "The gradient at Au is less sure than the known error says. Those of linear gold(I) were 11 to 38% too small, and those of square-planar gold(III) up to 1.9 mm/s off, most of all where the measured one is near zero.", "At Cu, a coarser mesh of k-points may change the gradient by up to a quarter, or by 0.04 × 10²¹ V/m² where it is small."]}, "run_times": {"this_property": ["r²SCAN single point with electric field gradients (2 atoms, 34,496 k-points): 42 s on 4 vCPUs (Intel Xeon).", "r²SCAN single point with electric field gradients on a coarser k-mesh as a check (2 atoms, 12,544 k-points): 16 s on 4 vCPUs (Intel Xeon).", "r²SCAN single point (2 atoms, 7,220 k-points): 12 s on 4 vCPUs (Intel Xeon).", "Together these used 4.7 vCPU-minutes."]}}